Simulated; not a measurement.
{"material": "amorphous SiO₂/largely crystalline HfO₂ with an oxide layer of 50% Ra and 50% Zr, at 10.9×10¹⁴ cations/cm²", "family": "thinner and thicker dipole layers between amorphous silica and largely crystalline hafnia", "design": {"dopant": "Ra", "codopant": "Zr", "share": 50, "cations": 12}, "added_cations_1e14_per_cm2": {"Ra": 5.44, "Zr": 5.44}, "method": "Learned potentials made this structure. NEP89 quenched the two films, and PET-MAD relaxed them, and then, with every mass set to 25 u, melted the middle of the stack at 5000 K, held it at 3200 K for 4.5 ps, cooled it to 1400 K in 9 ps and then to 100 K, and relaxed it. r²SCAN at 500 eV (PAW, Γ point, dipole correction) then relaxed it for up to 12 steps, towards 0.12 eV/Å. Atoms tagged 0 stayed where the potentials put them, and those tagged 2 moved as one body. The undoped stacks' and crystalline oxides' values were calculated beforehand in the DFT code, with the same PAW files. A threshold shift is the vacuum step of a blank, which is the same stack with a layer of HfO₂, less this stack's. The blank's layer has as many cations as this one. What HSE06 adds to the blank is taken from a blank with eight. No cell was tested for whether bonds still join the silica to the hafnia.", "check_against_measurements": "At this dose the method failed its check. With La, Al and Y, mean shifts from the blank were 0.37 V off, where predicting no shift gives 0.29, though the three came out in the measured order. From the stack with no layer, which wasn't the check's zero, they were 0.20 V off. The measured values were interpolated or scaled from other doses, and the other elements and quantities are unchecked at this one. No measured shift was compared for Ra. No measured shift was compared for Zr.", "limits": "There is no silicon channel, gate metal or fixed charge, and the layer was put at the interface by hand. The potentials have no explicit long-range electrostatics. PET-MAD's energies favour large dipoles more than r²SCAN's do, so it probably exaggerates differences between layers. The slab's free faces can set its gap. The melt's height is fixed by an assumed volume for each oxide, which the added thickness mostly repeats.", "note": "This is one small glass. Its step scatters from glass to glass by 0.6 to 1.2 V, depending on the layer, so only the mean of many is a prediction. A state's shares are as the DFT code divides it among the atoms, and another division would give other shares.", "zero_of_the_shifts": "The blank only adds HfO₂ to HfO₂, which should shift nothing, yet its vacuum step lies 0.41 ± 0.05 V from that of the stack with no layer, for an unknown cause. So the zero of these shifts is unsure by about that much, and those from the blank were mostly more negative than the measured ones.", "threshold_shift_of_all_cells_V": {"mean": -0.946, "standard_error": 0.072, "cells": 127, "mean_from_the_stack_with_no_layer": -0.534}, "r2SCAN": {"vacuum_step_hafnia_less_silica_eV": -0.157, "slab_gap_eV": 3.601, "highest_filled_state_shares": {"Si": 0.0, "O": 0.94, "Hf": 0.06, "Zr": 0.0, "Ra": 0.0}, "lowest_empty_state_shares": {"Si": 0.0, "O": 0.46, "Hf": 0.54, "Zr": 0.0, "Ra": 0.0}, "threshold_shift_V": -0.485, "largest_force_left_eV_per_angstrom": 0.079, "dopants": {"Ra": {"effective_coordination_number": 7.51, "oxygen_bond_angstrom": 2.898, "share_of_its_oxygens_on_Si": 0.33, "share_of_its_oxygens_on_Hf": 0.56}, "Zr": {"effective_coordination_number": 5.32, "oxygen_bond_angstrom": 2.076, "share_of_its_oxygens_on_Si": 0.41, "share_of_its_oxygens_on_Hf": 0.41}}, "Si_O_Si_bridges": 43, "oxygens_on_one_Si": 10, "O_O_bonds": 0}, "structure_from_the_learned_potentials": {"cell_angstrom": [10.5, 10.5, 31.0], "elements": "Si Si O O Si O Si O Si Si O O O O O O Si O O Si O O Si O O O O O Si O O O O Si O O Si Si O O Si O Si Si O O Si Si O O O O O O Si O O O O O O O Si O O Si O Si Si O O Si O O O O O O Hf O Hf O O O Hf O O O O O O O Hf O O Hf O O O Hf O Hf Hf Hf Hf O Hf O Hf Hf O Hf O O O O O Hf O O Hf Hf O O Hf Hf O O O O O O O O O Hf Hf O O O Hf O Hf Hf Zr O O O Ra Ra Zr O O O O Zr Zr O Ra O Zr O Zr O O Ra O O O O O O Ra Ra", "tags": "010100001110000111011110010011111110011000011100010101100011100111101110222111122111211111221222111121221221211221212112212121111211122211211112111111111111111111111111111111", "positions_angstrom": [[4.026, 0.804, 6.005], [8.719, 4.754, 10.283], [7.85, 9.579, 5.159], [8.012, 6.088, 9.676], [6.425, 9.243, 5.917], [7.815, 1.216, 8.373], [9.622, 6.257, 5.834], [5.628, 2.714, 8.652], [5.142, 7.968, 10.921], [2.762, 2.545, 10.751], [1.787, 5.722, 11.769], [0.784, 2.546, 5.314], [5.471, 4.987, 5.365], [0.204, 5.222, 5.134], [9.85, 6.064, 7.453], [5.857, 7.677, 9.477], [6.983, 2.199, 9.366], [1.868, 9.83, 9.281], [6.724, 6.075, 7.426], [6.581, 6.329, 8.998], [10.181, 4.603, 9.595], [3.679, 3.753, 10.157], [1.606, 4.415, 12.721], [9.876, 7.841, 5.487], [8.093, 5.905, 5.325], [4.307, 8.516, 13.553], [2.8, 4.302, 5.253], [1.184, 4.244, 7.327], [8.869, 9.512, 11.143], [6.382, 1.511, 10.713], [1.708, 6.096, 9.081], [2.252, 1.804, 9.421], [4.445, 2.556, 14.396], [4.708, 4.004, 8.918], [5.598, 5.161, 9.603], [3.598, 0.368, 7.538], [8.024, 10.09, 8.282], [2.073, 6.742, 10.539], [5.967, 7.258, 12.112], [4.524, 2.376, 5.849], [1.084, 0.961, 5.617], [5.212, 10.276, 5.533], [9.383, 9.387, 5.729], [9.49, 8.17, 13.58], [8.644, 4.859, 11.862], [3.027, 0.47, 14.255], [1.238, 4.073, 5.715], [2.177, 0.593, 8.327], [4.113, 4.438, 7.506], [7.251, 6.073, 14.365], [6.049, 7.687, 5.518], [3.605, 7.335, 10.741], [2.629, 0.649, 5.136], [8.171, 9.366, 9.709], [6.26, 0.256, 11.705], [6.734, 9.429, 7.519], [9.28, 9.691, 7.334], [1.032, 0.646, 7.205], [0.298, 4.096, 13.602], [7.802, 3.123, 13.848], [1.028, 7.947, 10.762], [10.432, 10.447, 5.036], [4.257, 4.004, 5.948], [7.817, 10.402, 12.044], [7.902, 3.424, 9.802], [1.257, 9.544, 10.749], [10.288, 10.298, 10.953], [0.467, 5.274, 8.347], [4.056, 1.352, 13.384], [9.145, 8.177, 11.967], [3.692, 1.772, 11.858], [6.55, 6.152, 5.832], [5.443, 9.725, 25.152], [7.908, 8.306, 23.81], [2.893, 9.849, 25.266], [9.24, 10.332, 20.429], [2.055, 1.327, 19.847], [0.09, 0.998, 23.179], [3.791, 7.0, 16.905], [10.416, 9.877, 25.309], [9.744, 1.302, 24.956], [8.06, 0.996, 15.659], [0.209, 8.166, 23.322], [5.385, 4.157, 19.712], [9.511, 4.64, 24.823], [8.983, 9.462, 17.496], [2.639, 8.406, 15.822], [2.52, 5.496, 16.667], [5.088, 6.492, 15.358], [10.496, 4.904, 23.074], [3.004, 6.506, 25.193], [7.932, 4.454, 23.639], [3.667, 1.05, 21.011], [0.508, 2.965, 25.102], [8.377, 6.332, 25.284], [6.664, 9.91, 23.583], [7.571, 7.575, 20.612], [7.494, 1.625, 18.392], [5.405, 4.918, 23.123], [6.765, 5.921, 19.514], [5.472, 1.25, 23.347], [5.682, 8.519, 20.825], [4.147, 8.188, 24.704], [1.837, 2.961, 23.577], [7.518, 0.978, 20.32], [2.66, 8.216, 23.29], [1.549, 9.912, 23.659], [2.897, 7.704, 18.622], [4.199, 1.002, 24.957], [0.335, 1.083, 21.053], [9.316, 2.32, 20.37], [9.57, 7.981, 24.861], [0.317, 6.392, 25.165], [5.468, 8.146, 22.94], [2.738, 4.754, 23.349], [0.918, 2.942, 21.721], [5.725, 1.692, 25.964], [5.746, 3.611, 21.563], [10.308, 4.833, 19.735], [8.595, 2.912, 25.665], [6.873, 6.28, 23.766], [9.506, 4.15, 21.292], [7.983, 0.822, 24.235], [6.043, 8.958, 16.071], [4.267, 4.889, 24.858], [8.785, 8.576, 19.313], [5.125, 6.695, 20.453], [6.792, 9.625, 19.109], [3.903, 9.502, 20.616], [3.424, 2.966, 25.027], [6.687, 10.136, 21.63], [7.574, 4.89, 21.097], [1.852, 6.635, 21.437], [5.496, 6.718, 25.14], [2.677, 1.098, 23.435], [1.631, 6.416, 23.595], [7.171, 10.253, 17.116], [8.033, 6.897, 18.074], [5.956, 4.245, 25.644], [3.829, 2.908, 21.744], [5.828, 2.897, 18.091], [0.267, 8.215, 19.445], [2.023, 8.252, 20.396], [6.785, 2.759, 24.725], [6.132, 7.922, 14.307], [6.186, 3.738, 16.095], [8.134, 8.649, 14.31], [8.949, 4.944, 15.987], [5.468, 4.75, 12.526], [10.159, 1.321, 13.944], [2.511, 9.051, 13.855], [5.316, 9.604, 11.097], [5.61, 1.182, 16.719], [2.164, 9.941, 11.989], [5.424, 6.19, 17.835], [2.949, 3.715, 15.75], [8.937, 4.942, 13.913], [5.624, 0.743, 13.172], [9.705, 3.114, 17.702], [7.336, 4.354, 18.176], [6.539, 2.099, 14.991], [5.202, 1.527, 19.836], [6.967, 5.641, 16.479], [1.515, 9.964, 21.573], [3.856, 3.081, 17.445], [2.618, 4.692, 19.884], [7.186, 2.34, 21.765], [1.572, 3.14, 11.65], [2.865, 4.437, 13.723], [0.291, 9.115, 13.971], [1.508, 2.478, 15.97], [10.004, 6.708, 13.998], [0.122, 7.288, 16.709], [3.093, 0.433, 17.276]]}, "structure_after_r2SCAN": {"cell_angstrom": [10.5, 10.5, 31.0], "elements": "Si Si O O Si O Si O Si Si O O O O O O Si O O Si O O Si O O O O O Si O O O O Si O O Si Si O O Si O Si Si O O Si Si O O O O O O Si O O O O O O O Si O O Si O Si Si O O Si O O O O O O Hf O Hf O O O Hf O O O O O O O Hf O O Hf O O O Hf O Hf Hf Hf Hf O Hf O Hf Hf O Hf O O O O O Hf O O Hf Hf O O Hf Hf O O O O O O O O O Hf Hf O O O Hf O Hf Hf Zr O O O Ra Ra Zr O O O O Zr Zr O Ra O Zr O Zr O O Ra O O O O O O Ra Ra", "tags": "010100001110000111011110010011111110011000011100010101100011100111101110222111122111211111221222111121221221211221212112212121111211122211211112111111111111111111111111111111", "positions_angstrom": [[4.026, 0.804, 6.005], [8.7, 4.758, 10.252], [7.85, 9.579, 5.159], [8.023, 6.101, 9.635], [6.425, 9.243, 5.917], [7.815, 1.216, 8.373], [9.622, 6.257, 5.834], [5.628, 2.714, 8.652], [5.093, 7.929, 10.89], [2.752, 2.53, 10.718], [1.745, 5.723, 11.713], [0.784, 2.546, 5.314], [5.471, 4.987, 5.365], [0.204, 5.222, 5.134], [9.85, 6.064, 7.453], [5.821, 7.658, 9.442], [6.978, 2.193, 9.366], [1.849, 9.834, 9.266], [6.724, 6.075, 7.426], [6.574, 6.321, 9.001], [10.177, 4.603, 9.584], [3.683, 3.742, 10.158], [1.582, 4.399, 12.65], [9.876, 7.841, 5.487], [8.093, 5.905, 5.325], [4.234, 8.488, 13.484], [2.8, 4.302, 5.253], [1.184, 4.244, 7.327], [8.841, 9.468, 11.136], [6.372, 1.479, 10.692], [1.715, 6.092, 9.032], [2.244, 1.826, 9.369], [4.438, 2.481, 14.291], [4.713, 4.004, 8.928], [5.608, 5.148, 9.612], [3.598, 0.368, 7.538], [8.024, 10.09, 8.282], [2.036, 6.746, 10.495], [5.885, 7.174, 12.062], [4.524, 2.376, 5.849], [1.084, 0.961, 5.617], [5.212, 10.276, 5.533], [9.383, 9.387, 5.729], [9.385, 8.15, 13.615], [8.587, 4.852, 11.817], [2.966, 0.402, 14.199], [1.238, 4.073, 5.715], [2.177, 0.593, 8.327], [4.113, 4.438, 7.506], [7.191, 5.952, 14.305], [6.049, 7.687, 5.518], [3.545, 7.367, 10.663], [2.629, 0.649, 5.136], [8.155, 9.336, 9.688], [6.238, 0.199, 11.661], [6.734, 9.429, 7.519], [9.28, 9.691, 7.334], [1.032, 0.646, 7.205], [0.26, 4.102, 13.497], [7.798, 3.013, 13.746], [0.944, 7.917, 10.663], [10.432, 10.447, 5.036], [4.257, 4.004, 5.948], [7.794, 10.372, 12.016], [7.905, 3.422, 9.75], [1.205, 9.509, 10.717], [10.244, 10.275, 10.92], [0.467, 5.274, 8.347], [4.006, 1.265, 13.328], [9.101, 8.148, 11.977], [3.649, 1.696, 11.796], [6.55, 6.152, 5.832], [5.392, 9.419, 24.999], [7.858, 8.0, 23.656], [2.842, 9.543, 25.112], [9.167, 10.035, 20.301], [1.977, 1.053, 19.702], [0.034, 0.699, 23.035], [3.802, 6.857, 16.795], [10.365, 9.571, 25.155], [9.694, 0.996, 24.802], [8.06, 0.811, 15.545], [0.151, 7.851, 23.173], [5.31, 3.878, 19.578], [9.461, 4.334, 24.669], [8.915, 9.18, 17.374], [2.578, 8.262, 15.736], [2.535, 5.338, 16.603], [4.956, 6.247, 15.173], [10.422, 4.627, 22.921], [2.954, 6.2, 25.04], [7.882, 4.148, 23.485], [3.6, 0.762, 20.844], [0.458, 2.659, 24.948], [8.327, 6.026, 25.13], [6.614, 9.604, 23.429], [7.485, 7.298, 20.493], [7.416, 1.336, 18.243], [5.355, 4.609, 22.984], [6.691, 5.648, 19.41], [5.422, 0.944, 23.193], [5.607, 8.245, 20.682], [4.097, 7.882, 24.55], [1.787, 2.655, 23.423], [7.466, 0.682, 20.16], [2.61, 7.91, 23.136], [1.498, 9.606, 23.506], [2.85, 7.525, 18.494], [4.149, 0.696, 24.803], [0.261, 0.793, 20.899], [9.243, 2.025, 20.212], [9.519, 7.675, 24.707], [0.267, 6.086, 25.011], [5.401, 7.863, 22.792], [2.687, 4.448, 23.195], [0.826, 2.644, 21.593], [5.675, 1.386, 25.81], [5.662, 3.321, 21.415], [10.218, 4.568, 19.615], [8.544, 2.606, 25.511], [6.823, 5.974, 23.612], [9.439, 3.855, 21.145], [7.933, 0.516, 24.081], [5.853, 8.66, 16.102], [4.216, 4.583, 24.704], [8.712, 8.284, 19.176], [5.032, 6.425, 20.32], [6.74, 9.365, 18.968], [3.828, 9.225, 20.503], [3.373, 2.66, 24.873], [6.611, 9.863, 21.486], [7.49, 4.623, 20.999], [1.804, 6.332, 21.286], [5.446, 6.412, 24.986], [2.627, 0.792, 23.281], [1.58, 6.11, 23.441], [7.137, 10.013, 16.957], [7.966, 6.632, 17.974], [5.905, 3.939, 25.49], [3.757, 2.607, 21.613], [5.773, 2.647, 17.943], [0.182, 7.909, 19.352], [1.955, 7.958, 20.272], [6.734, 2.453, 24.571], [6.007, 7.754, 14.254], [6.172, 3.532, 15.991], [7.962, 8.566, 14.27], [8.916, 4.776, 15.907], [5.453, 4.617, 12.572], [10.2, 1.336, 13.747], [2.426, 8.976, 13.843], [5.298, 9.563, 11.032], [5.59, 0.953, 16.517], [2.104, 9.871, 11.96], [5.388, 5.975, 17.705], [2.947, 3.571, 15.659], [8.896, 4.886, 13.867], [5.572, 0.643, 13.116], [9.61, 2.823, 17.564], [7.282, 4.1, 18.082], [6.566, 1.914, 14.866], [5.088, 1.227, 19.633], [6.948, 5.428, 16.402], [1.43, 9.665, 21.428], [3.82, 2.857, 17.334], [2.561, 4.36, 19.685], [7.099, 2.049, 21.59], [1.542, 3.122, 11.58], [2.844, 4.375, 13.633], [0.174, 9.113, 13.968], [1.442, 2.423, 15.82], [9.898, 6.684, 14.025], [0.145, 6.945, 16.689], [3.126, 0.173, 17.198]]}, "run_times": ["melt and quench of 2 cells with the learned potential PET-MAD, 64 runs (174 atoms): 2,303 to 6,166 s each on 4 vCPUs (AMD EPYC, Intel Xeon).", "r²SCAN relaxation, 127 runs (174 atoms): 258 to 2,136 s each on 16 vCPUs (AMD EPYC, Intel Xeon).", "HSE06 single point, 4 runs (174 atoms): 678 to 1,135 s each on 16 vCPUs (AMD EPYC)."]}